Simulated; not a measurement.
{"formula": "C17H16BrNO3S", "space_group": "P-1", "property": "spin–orbit splittings at the band edges", "method": {"name": "r²SCAN with spin–orbit coupling", "program": "dft", "known_error": "In our tests on 11 semiconductors with no atom heavier than tellurium, r²SCAN's split-off energies were typically 5% under the measured ones (in Carrier and Wei, arXiv:cond-mat/0403409), while its gaps are usually too narrow, and its spin splittings have had only one test against measurement (Sakano et al., arXiv:1205.3005)."}, "notes": ["The bands, and so the gap, were made self-consistent with spin–orbit coupling, with no atom moved.", "The crystal has an inversion, which with time reversal keeps every level twofold, so no band's spins are split.", "Coordinates of k are in the reciprocal axes of the conventional cell.", "The remaining notes are on the crystal's structure and ground state.", "In a crystal of molecules, the gap in r²SCAN+rVV10 was typically 35 to 45% narrower than by G₀W₀ in our tests."], "values": {"r²SCAN_gap_without_the_coupling_eV": 3.37, "r²SCAN_gap_with_the_coupling_eV": 3.37, "valence_top_at": "zone-boundary point k = (0, 0, 0.5)", "conduction_bottom_at": "zone-boundary point k = (0.5, 0, −0.5)", "valence_spin_splitting_meV": 0, "valence_spin_splitting_coefficient_α_eV_Å": 0, "conduction_spin_splitting_meV": 0, "conduction_spin_splitting_coefficient_α_eV_Å": 0}, "structure": {"cell": {"a": 8.066, "b": 8.732, "c": 12.279, "alpha": 96.3, "beta": 90.48, "gamma": 116.67}, "sites": [["C", "2i", 0.0281, 0.3161, 0.1535], ["C", "2i", 0.0326, 0.4777, 0.1752], ["C", "2i", 0.0632, 0.961, 0.2761], ["C", "2i", 0.1214, 0.2097, 0.4018], ["C", "2i", 0.1353, 0.2846, 0.0739], ["C", "2i", 0.142, 0.3699, 0.4491], ["C", "2i", 0.1476, 0.6095, 0.1173], ["C", "2i", 0.169, 0.9576, 0.3812], ["C", "2i", 0.2055, 0.1233, 0.451], ["C", "2i", 0.2508, 0.4188, 0.0179], ["C", "2i", 0.248, 0.4425, 0.5486], ["C", "2i", 0.26, 0.5834, 0.0393], ["C", "2i", 0.3091, 0.194, 0.5499], ["C", "2i", 0.3284, 0.3538, 0.5976], ["C", "2i", 0.346, 0.9553, 0.3378], ["C", "2i", 0.3706, 0.0453, 0.2357], ["C", "2i", 0.387, 0.7294, 0.9804], ["H", "2i", 0.0564, 0.502, 0.7653], ["H", "2i", 0.0661, 0.1541, 0.7504], ["H", "2i", 0.0785, 0.4382, 0.4108], ["H", "2i", 0.0872, 0.8452, 0.4226], ["H", "2i", 0.129, 0.1576, 0.0567], ["H", "2i", 0.1471, 0.734, 0.1309], ["H", "2i", 0.2668, 0.5673, 0.5873], ["H", "2i", 0.3326, 0.3943, 0.955], ["H", "2i", 0.3369, 0.8265, 0.9793], ["H", "2i", 0.3247, 0.8227, 0.3163], ["H", "2i", 0.3726, 0.127, 0.5898], ["H", "2i", 0.3997, 0.6838, 0.8961], ["H", "2i", 0.4389, 0.1859, 0.2559], ["H", "2i", 0.4456, 0.0083, 0.1734], ["H", "2i", 0.4649, 0.0238, 0.3972], ["H", "2i", 0.5266, 0.794, 0.0216], ["O", "2i", 0.1838, 0.9874, 0.1901], ["O", "2i", 0.2151, 0.0073, 0.8486], ["O", "2i", 0.2179, 0.7869, 0.7019], ["N", "2i", 0.0212, 0.1081, 0.3049], ["S", "2i", 0.1171, 0.8517, 0.7738], ["Br", "2i", 0.471, 0.4504, 0.7337]], "relaxed_in": "r²SCAN+rVV10", "starting_structure": "a measured one from the Crystallography Open Database"}, "ground_state": {"method": "r²SCAN+rVV10", "program": "dft", "energy_above_hull_meV_per_atom": 241, "magnetic_order": "none"}, "notes_on_the_results": {"notes": ["Without the coupling, neither edge is a threefold level that lies clear of the other bands, so no split-off energy is given.", "The remaining notes are on the crystal's structure and ground state.", "Its volume ends 5% smaller than in the measured structure from which it began. The calculation leaves out thermal and zero-point expansion."]}, "run_times": {"this_property": ["r²SCAN single point, 2 runs (78 atoms): 9 s (18 k-points) and 22 s (75 k-points) on 16 vCPUs (AMD EPYC).", "r²SCAN single point with band energies, 2 runs (78 atoms, 18 k-points): 34 s (bands at 46 k-points) and 94 s (bands at 96 k-points) on 16 vCPUs (Intel Xeon).", "r²SCAN+SOC single point with band energies (78 atoms, 18 k-points, with a search for the band edges over many further k-points): 85 s on 16 vCPUs (Intel Xeon).", "Together these used 65 vCPU-minutes."]}}